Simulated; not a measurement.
{"series": "Ions by the loss of NH2 from RhFₙ(NH2), in the gas", "what_changes": "the number of F ligands, n", "about": "These values are gathered from the members' own records, and the series may have further members that aren't given here. A pair of members is compared in the methods that have both. The methods disagree on it if two put it in opposite orders, each by more than any stated margin, and it's otherwise too close to tell if one is within that margin. Signs are counted likewise. A percentage is null where the mean size is within the margin. Agreement between methods doesn't show that they're right.", "quantities": [{"quantity": "the threshold at 0 K of dissociative attachment, with the electron on what is lost, in eV", "methods_and_checks": ["A threshold is the least energy that an electron has to bring for the parts at rest, with no barrier or resonance calculated, and a negative one means that the step gives out energy. Single points in PySCF, in a triple-zeta basis with diffuse functions (quadruple zeta for CCSD(T)), on ωB97X-D3(BJ) structures, with a shared spin–orbit shift and, unless the value is vertical, zero-point energy. A member may never have been made. Each ion has the lowest form that any start reached. Other isomers weren't searched for, and may lie lower. Thresholds of attachment aren't checked against measurements."], "members": [{"member": "e⁻ + Rh(NH2) → Rh + NH2⁻", "note": "The doublet of Rh lies too close to its quartet to be sure of its spin. One determinant may give only part of the spin–orbit lowering of the free Rh, so thresholds that produce it may be too high.", "ωB97M-V": 2.07, "PBE0-D3(BJ)": 1.96, "r²SCAN-D4": 2.04, "B2GP-PLYP-D3(BJ)": 1.84, "CCSD(T)": 1.82}, {"member": "e⁻ + RhF(NH2) → RhF + NH2⁻", "note": "The doublet of RhF(NH2) lies too close to its quartet to be sure of its spin. In r²SCAN-D4, RhF slid away from the electronic state that it started in.", "ωB97M-V": 2.01, "PBE0-D3(BJ)": 2.32, "r²SCAN-D4": 2.43, "B2GP-PLYP-D3(BJ)": 2.12, "CCSD(T)": 2.14}, {"member": "e⁻ + RhF2(NH2) → RhF2 + NH2⁻", "note": "The methods disagree on the spin of RhF2(NH2): the singlet is lower in B2GP-PLYP-D3(BJ), by up to 0.12 eV. The relaxed RhF2(NH2) is taken as the triplet in every method.", "ωB97M-V": 1.12, "PBE0-D3(BJ)": 1.34, "r²SCAN-D4": 1.66, "B2GP-PLYP-D3(BJ)": 1.2, "CCSD(T)": 1.17}], "agreement": {"margin": 0.05, "all methods": {"on_each_member's_sign": {"agree": 3, "disagree": 0}, "on_each_pair's_order": {"agree": 2, "disagree": 1}}, "PBE0-D3(BJ) against ωB97M-V": {"on_each_member's_sign": {"agree": 3, "disagree": 0}, "on_each_pair's_order": {"agree": 2, "disagree": 1}, "mean_difference": 0.14, "mean_absolute_difference_as_percent_of_the_mean_size": 12.3, "mean_absolute_difference_in_changes_between_members_as_percent_of_their_mean_size": 44.2}, "r²SCAN-D4 against ωB97M-V": {"on_each_member's_sign": {"agree": 3, "disagree": 0}, "on_each_pair's_order": {"agree": 2, "disagree": 1}, "mean_difference": 0.31, "mean_absolute_difference_as_percent_of_the_mean_size": 19.0, "mean_absolute_difference_in_changes_between_members_as_percent_of_their_mean_size": 60.0}, "B2GP-PLYP-D3(BJ) against ωB97M-V": {"on_each_member's_sign": {"agree": 3, "disagree": 0}, "on_each_pair's_order": {"agree": 2, "disagree": 1}, "mean_difference": -0.0133, "mean_absolute_difference_as_percent_of_the_mean_size": 8.1, "mean_absolute_difference_in_changes_between_members_as_percent_of_their_mean_size": 35.8}, "CCSD(T) against ωB97M-V": {"on_each_member's_sign": {"agree": 3, "disagree": 0}, "on_each_pair's_order": {"agree": 2, "disagree": 1}, "mean_difference": -0.0233, "mean_absolute_difference_as_percent_of_the_mean_size": 8.3, "mean_absolute_difference_in_changes_between_members_as_percent_of_their_mean_size": 40.0}}}, {"quantity": "the threshold at 0 K of dissociative ionisation, in eV", "methods_and_checks": ["A threshold is the least energy that an electron has to bring for the parts at rest, with no barrier or resonance calculated, and a negative one means that the step gives out energy. Single points in PySCF, in a triple-zeta basis with diffuse functions (quadruple zeta for CCSD(T)), on ωB97X-D3(BJ) structures, with a shared spin–orbit shift and, unless the value is vertical, zero-point energy. A member may never have been made. Each ion has the lowest form that any start reached. Other isomers weren't searched for, and may lie lower. The check that follows covers only the members that are marked as within it. On 16 measured thresholds of dissociative ionisation (of halomethanes, three hydrides and three carbonyls), ωB97M-V is off by a mean of 0.25 eV (2.1%), which passes the limit of 3% that was set beforehand, as do its trends."], "members": [{"member": "e⁻ + Rh(NH2) → Rh⁺ + NH2 + 2 e⁻", "note": "One determinant may give only part of the spin–orbit lowering of the free Rh⁺, so thresholds that produce it may be too high.", "ωB97M-V": 9.84, "PBE0-D3(BJ)": 10.03, "r²SCAN-D4": 10.28, "B2GP-PLYP-D3(BJ)": 9.89, "CCSD(T)": 9.98}, {"member": "e⁻ + RhF(NH2) → RhF⁺ + NH2 + 2 e⁻", "note": "The doublet of RhF(NH2) lies too close to its quartet to be sure of its spin.", "ωB97M-V": 11.85, "PBE0-D3(BJ)": 11.93, "r²SCAN-D4": 11.97, "B2GP-PLYP-D3(BJ)": 11.93, "CCSD(T)": 11.97}, {"member": "e⁻ + RhF2(NH2) → RhF2⁺ + NH2 + 2 e⁻", "note": "The methods disagree on the spin of RhF2(NH2): the singlet is lower in B2GP-PLYP-D3(BJ), by up to 0.12 eV. The relaxed RhF2(NH2) is taken as the triplet in every method.", "ωB97M-V": 12.57, "PBE0-D3(BJ)": 12.57, "r²SCAN-D4": 12.69, "B2GP-PLYP-D3(BJ)": 12.61, "CCSD(T)": 12.72}], "agreement": {"margin": 0.05, "all methods": {"on_each_member's_sign": {"agree": 3, "disagree": 0}, "on_each_pair's_order": {"agree": 3, "disagree": 0}}, "PBE0-D3(BJ) against ωB97M-V": {"on_each_member's_sign": {"agree": 3, "disagree": 0}, "on_each_pair's_order": {"agree": 3, "disagree": 0}, "mean_difference": 0.09, "mean_absolute_difference_as_percent_of_the_mean_size": 0.8, "mean_absolute_difference_in_changes_between_members_as_percent_of_their_mean_size": 7.0}, "r²SCAN-D4 against ωB97M-V": {"on_each_member's_sign": {"agree": 3, "disagree": 0}, "on_each_pair's_order": {"agree": 3, "disagree": 0}, "mean_difference": 0.227, "mean_absolute_difference_as_percent_of_the_mean_size": 2.0, "mean_absolute_difference_in_changes_between_members_as_percent_of_their_mean_size": 11.7}, "B2GP-PLYP-D3(BJ) against ωB97M-V": {"on_each_member's_sign": {"agree": 3, "disagree": 0}, "on_each_pair's_order": {"agree": 3, "disagree": 0}, "mean_difference": 0.0567, "mean_absolute_difference_as_percent_of_the_mean_size": 0.5, "mean_absolute_difference_in_changes_between_members_as_percent_of_their_mean_size": 1.5}, "CCSD(T) against ωB97M-V": {"on_each_member's_sign": {"agree": 3, "disagree": 0}, "on_each_pair's_order": {"agree": 3, "disagree": 0}, "mean_difference": 0.137, "mean_absolute_difference_as_percent_of_the_mean_size": 1.2, "mean_absolute_difference_in_changes_between_members_as_percent_of_their_mean_size": 1.1}}}, {"quantity": "the threshold at 0 K of dissociative attachment, with the electron on what remains, in eV", "methods_and_checks": ["A threshold is the least energy that an electron has to bring for the parts at rest, with no barrier or resonance calculated, and a negative one means that the step gives out energy. Single points in PySCF, in a triple-zeta basis with diffuse functions (quadruple zeta for CCSD(T)), on ωB97X-D3(BJ) structures, with a shared spin–orbit shift and, unless the value is vertical, zero-point energy. A member may never have been made. Each ion has the lowest form that any start reached. Other isomers weren't searched for, and may lie lower. Thresholds of attachment aren't checked against measurements."], "members": [{"member": "e⁻ + Rh(NH2) → Rh⁻ + NH2", "note": "One determinant may give only part of the spin–orbit lowering of the free Rh⁻, so thresholds that produce it may be too high.", "ωB97M-V": 1.73, "PBE0-D3(BJ)": 1.59, "r²SCAN-D4": 1.56, "B2GP-PLYP-D3(BJ)": 1.52, "CCSD(T)": 1.41}, {"member": "e⁻ + RhF(NH2) → RhF⁻ + NH2", "note": "The methods disagree on the spin of RhF⁻: the doublet is lower in ωB97M-V, by up to 0.05 eV. The relaxed RhF⁻ is taken as the quartet in every method. The doublet of RhF(NH2) lies too close to its quartet to be sure of its spin. Its own record has more doubts.", "ωB97M-V": 1.6, "PBE0-D3(BJ)": 1.58, "r²SCAN-D4": 1.53, "B2GP-PLYP-D3(BJ)": 1.5, "CCSD(T)": 1.52}, {"member": "e⁻ + RhF2(NH2) → RhF2⁻ + NH2", "note": "The methods disagree on the spin of RhF2(NH2): the singlet is lower in B2GP-PLYP-D3(BJ), by up to 0.12 eV. The relaxed RhF2(NH2) is taken as the triplet in every method.", "ωB97M-V": -0.72, "PBE0-D3(BJ)": -0.54, "r²SCAN-D4": -0.36, "B2GP-PLYP-D3(BJ)": -0.79, "CCSD(T)": -0.77}], "agreement": {"margin": 0.05, "all methods": {"on_each_member's_sign": {"agree": 3, "disagree": 0}, "on_each_pair's_order": {"agree": 2, "disagree": 1}}, "PBE0-D3(BJ) against ωB97M-V": {"on_each_member's_sign": {"agree": 3, "disagree": 0}, "on_each_pair's_order": {"agree": 2, "disagree": 0, "too_close_to_tell": 1}, "mean_difference": 0.00667, "mean_absolute_difference_as_percent_of_the_mean_size": 8.4, "mean_absolute_difference_in_changes_between_members_as_percent_of_their_mean_size": 13.1}, "r²SCAN-D4 against ωB97M-V": {"on_each_member's_sign": {"agree": 3, "disagree": 0}, "on_each_pair's_order": {"agree": 2, "disagree": 0, "too_close_to_tell": 1}, "mean_difference": 0.04, "mean_absolute_difference_as_percent_of_the_mean_size": 14.8, "mean_absolute_difference_in_changes_between_members_as_percent_of_their_mean_size": 21.6}, "B2GP-PLYP-D3(BJ) against ωB97M-V": {"on_each_member's_sign": {"agree": 3, "disagree": 0}, "on_each_pair's_order": {"agree": 2, "disagree": 0, "too_close_to_tell": 1}, "mean_difference": -0.127, "mean_absolute_difference_as_percent_of_the_mean_size": 9.4, "mean_absolute_difference_in_changes_between_members_as_percent_of_their_mean_size": 5.7}, "CCSD(T) against ωB97M-V": {"on_each_member's_sign": {"agree": 3, "disagree": 0}, "on_each_pair's_order": {"agree": 2, "disagree": 1}, "mean_difference": -0.15, "mean_absolute_difference_as_percent_of_the_mean_size": 11.1, "mean_absolute_difference_in_changes_between_members_as_percent_of_their_mean_size": 11.0}}}]}